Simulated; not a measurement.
{"formula": "Sc2Rh2Zn15", "space_group": "R-3m", "property": "orbital make-up of the electronic states", "method": {"name": "r²SCAN, with Löwdin's projections of the states", "program": "our DFT code", "known_error": "In our tests on 61 crystals, our DFT code and VASP agreed within 0.05 eV on a centre and 1 point on a share nine times in ten, but another choice of orbitals often changes a share by 10 to 60% of itself, and typically moves a centre by 0.1 eV, or by 0.3 for an early metal's d and 0.7 for a metal's p."}, "notes": ["Our DFT code projects the states on free atoms' orbitals, made orthogonal by Löwdin's method, and our own script averages over energy, so counts and shares are approximate.", "A shell's centre is the mean energy of the middle 80% of its filled states, over all its element's atoms, and its marks are the means around their 10% and 90% points. Its count includes its share of the bonds, so a formally empty shell has one too.", "In our tests against measurement (in arXiv:1505.05245 and arXiv:2007.11150), r²SCAN put the d states of Zn and Cd 1.6 to 3.2 eV too high.", "Energies are from the Fermi level, and states are counted down to −12 eV, or −17 for Sc 3d and Zn 3d. A shell may have gaps between its marks, so its centre is a mean and needn't be a level. Weight in a distant band can pull a mark far out, and the centre too.", "Densities of states are of both spins, and are converged to about 5%, except beside narrow peaks and in dips. Those at the Fermi level are averaged over about 0.1 eV, so beside a steep edge they take in its tail.", "The d shell of Sc is wide enough to take in part of the neighbours' states, so its weight in the filled states and at the Fermi level can be too high."], "caution": "Some of these results are doubtful; see the notes after them.", "structure": {"cell": {"a": 8.8, "c": 12.636}, "sites": [["Sc", "6c", 0, 0, 0.3227], ["Rh", "6c", 0, 0, 0.112], ["Zn", "9d", 0.5, 0, 0.5], ["Zn", "18f", 0.2871, 0, 0], ["Zn", "18h", 0.1632, 0.8368, 0.4811]], "relaxed_in": "r²SCAN", "starting_structure": "a calculated one from the Alexandria database"}, "values": {"filled_shells": {"Sc 3d": {"electrons_per_atom": 2.1, "centre_eV": -1.85, "lower_mark_eV": -5.7, "upper_mark_eV": -0.3}, "Rh 4d": {"electrons_per_atom": 8.7, "centre_eV": -2.41, "lower_mark_eV": -4.5, "upper_mark_eV": -1.0}, "Zn 3d": {"electrons_per_atom": 10.0, "centre_eV": -7.8, "lower_mark_eV": -8.5, "upper_mark_eV": -7.2}}, "states_at_the_fermi_level_per_eV_per_atom": 0.25, "mean_states_per_eV_per_atom_in_ranges_from_the_fermi_level": {"−1.5 to 0 eV": 0.42, "−0.3 to 0 eV": 0.26, "0 to 0.3 eV": 0.38, "0 to 1.5 eV": 0.34}, "shares_at_the_fermi_level_percent": {"Sc 3d": 28, "Rh 4d": 17, "Zn 3d": 2, "the rest": 53}, "states_at_the_fermi_level_per_eV_per_atom_of_its_element": {"Sc 3d": 0.67, "Rh 4d": 0.41, "Zn 3d": 0.007}}, "ground_state": {"method": "r²SCAN", "program": "our DFT code", "energy_above_hull_meV_per_atom": 74, "magnetic_order": "none"}, "notes_on_the_results": {"notes": ["Within 1.5 eV of the Fermi level the density of states, per eV and atom and averaged over about 0.1 eV, is highest (0.70) at the lower end of that range. Within 1.5 eV of the Fermi level it is lowest (0.24) at −0.05 eV.", "The rest of the states lies in shells that aren't named, such as most elements' outer s, or in no orbital, as between the atoms. At the Fermi level it is so large that the named shells are a poor description. Most metals' empty p shells aren't projected on, so their neighbours' counts and shares take in part of that weight."]}, "run_times": {"this_property": ["Our DFT code, r²SCAN single point with density of states (19 atoms, 6×6×6 k-mesh, 10×10×10 k-mesh for the density of states): 33 s on 16 vCPUs (Intel Xeon)."]}}